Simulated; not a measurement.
{"formula": "CoRh3Ir4", "space_group": "C2/m", "property": "plasma frequency and Fermi velocity", "method": {"name": "r²SCAN", "program": "The DFT code and BoltzTraP2 26.3.1", "known_error": "In our tests on 28 metals, its plasma frequencies missed the measured ones by 13% in the median and were mostly too high, most of all in the magnets Fe and FeSn, at 1.7 and 2.6 times the measured."}, "notes": ["The sums over the Fermi surface are at 300 K, without spin–orbit coupling. The plasma frequency is Drude's, unscreened. All electrons are taken to have one mean free path λ, which isn't calculated. Correlations that make electrons heavier are left out.", "These are the figures of the magnetic order that is given, and can change much with that order.", "The remaining notes are on the crystal's structure and ground state.", "r²SCAN puts the magnetic metals Cr, Fe and Co too low in energy beside many of their compounds, so one that has been made can seem unstable, most of all where that element is among its competing phases.", "r²SCAN can give a metal moments that are too large, or that the real one lacks, and can choose the wrong order."], "caution": "Some of these results are doubtful; see the notes after them.", "values": {"plasma_frequency_eV": 5.71, "rms_fermi_velocity_1e5_m_per_s": 4.1, "resistivity_times_mean_free_path_1e-16_ohm_m2": 6.8, "lowest_plasma_frequency_eV": 4.87, "highest_plasma_frequency_eV": 6.98, "resistivity_times_mean_free_path_along_best_axis_1e-16_ohm_m2": 4.9, "resistivity_times_mean_free_path_along_worst_axis_1e-16_ohm_m2": 8.83}, "structure": {"cell": {"a": 17.572, "b": 2.691, "c": 4.653, "beta": 94.96}, "sites": [["Co", "2a", 0, 0, 0], ["Rh", "2d", 0, 0.5, 0.5], ["Rh", "4i", 0.2494, 0, 0.7497], ["Ir", "4i", 0.1236, 0, 0.3728], ["Ir", "4i", 0.3775, 0, 0.1233]], "relaxed_in": "r²SCAN", "starting_structure": "a calculated one from the Alexandria database"}, "ground_state": {"method": "r²SCAN", "program": "dft", "energy_above_hull_meV_per_atom": 20, "magnetic_order": "antiferromagnetic"}, "notes_on_the_results": {"notes": ["The plasma frequency is 6.98 eV along b, 5.02 at 26° from [101] and 4.87 at 34° from [10−1], with a root mean square of 5.71. On their own k-mesh, these sums have 1.01 states per eV and atom at the Fermi level.", "The resistivity times λ is 4.90 × 10⁻¹⁶ Ω m² along b, 8.09 at 20° from the normal to the bc plane and 8.83 at 20° from c, with a harmonic mean of 6.80.", "These figures aren't quite converged: between the two densest k-meshes that gave a result, the lowest, the middle and the highest plasma frequency differ by 0.30, 0.25 and 0.12 eV, and their root mean square by 4%.", "A check of the slopes at some points suggests that the interpolation makes the plasma frequency about 3% too low."]}, "run_times": {"this_property": ["r²SCAN single point with band energies, 93 runs (16 atoms, 480 k-points, spin-polarised): from 49 s (bands at 302 k-points) to 3.2 min (bands at 304 k-points) on 16 vCPUs, summing to 2.1 h.", "BoltzTraP2, band interpolation and Boltzmann transport, 4 runs (16 atoms): from 11 s (42 bands, 111 irreducible k-points) to 38 s (46 bands, 2,184 irreducible k-points) on 4 vCPUs (AMD EPYC), summing to 80 s.", "BoltzTraP2, band interpolation and Boltzmann transport (16 atoms, 46 bands, 5,738 irreducible k-points): 91 s on 32 vCPUs (AMD EPYC).", "Together these used 34 vCPU-hours."]}}